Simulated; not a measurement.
{"formula": "Ba4Mn3O10", "space_group": "Cmce", "property": "barrier to an ion's migration", "of": {"ion": "O", "charge": -2, "mechanism": "vacancy", "path": "the easiest"}, "method": {"name": "HSE06 in a supercell, on paths from nudged elastic bands in the learned potential PET-OMat", "program": "The DFT code, with UPET 0.3.1 and ASE 3.30 for the paths", "known_error": "In our tests on 21 barriers of charged defects in insulators, nearly all of them vacancies, HSE06 missed the measured one by 0.16 eV on average and was too low in 17, where r²SCAN missed by 0.13 eV; none of those tests was on a magnet."}, "notes": ["The barrier is the least energy, above the lowest form of one isolated vacancy, at which the hops that were found join into an endless path. The energy to make the vacancy, its binding to other defects, and zero-point motion are left out.", "The potential's own figures and the size corrections come from structures that the learned potential PET-OMat relaxed and DFT didn't. The potential was trained on PBE, and has no notion of charge.", "Each energy has its own size correction, for the strain between the defect and its periodic copies, which the potential finds in a cell of 306 atoms.", "HSE06 samples the supercell's whole zone with one special k-point.", "An element's sites are numbered in the order in which the structure lists them.", "The search follows a limited number of forms and hops, and can miss a lower path.", "Fixed settings of the search for hops, unless a run says otherwise: BFGS relaxes the defect's forms to 0.015 eV/Å or for 150 steps, whichever comes first. Each hop is first relaxed halfway along, in up to 5 of the roomiest ways past the atoms in between. Only hops that may bear on a barrier, and a few more, get a band, by one of those ways. Another way gets one only if its middle lies below that band's top, so a lower way can be missed. A band starts with 5 to 9 images between its ends, and has springs of 1 eV/Å² and the improved tangent. FIRE moves it to 0.3 eV/Å or for 25 steps, and then, with its top image climbing and looser limits for the others, to 0.04 eV/Å or for 80 steps. A band that passes a resting place is split there. A top image that hasn't settled is then moved on its own, by BFGS. A hop is given up if its ends relax to other places, if over 0.12 eV/Å is left on its top image, or if an atom jumps over 2.2 Å between images. In a larger cell BFGS relaxes each form and saddle to 0.01 eV/Å or for 110 steps, with a saddle kept from moving along its unstable mode, or along its band if none is found. It counts as lost there if its fastest atom's distance to one of its 4 nearest neighbours changes by over 0.3 Å. Any band still running 120 minutes into the search is stopped, and so is any relaxation at 180 minutes.", "Fixed settings of the denser bands in PET-OMat: up to 12 hops that still have no saddle, and may decide the easiest path or the barrier that was asked for, get such bands from two starts, and keep the lower. Those have 7 to 35 images between their ends, whatever number the run has set, and springs of 5 eV/Å². FIRE moves them whole for up to 250 steps, and only then do their top images climb, by BFGS. They are given up 220 minutes into the search, and in this potential the search's other two limits on time are 180 minutes longer than usual.", "Fixed settings of DFT's correction of a hop: it takes up to 10 quasi-Newton steps, which start from the potential's force constants and move no atom over 0.2 Å. They end once the next is predicted to change the energy by under 0.02 eV, or 0.06 after the last that is allowed, and that change is added. A saddle whose first forces reach 0.15 eV/Å (rms) is also tested by a step off it, if any step is left. HSE06 takes its own such steps after the semilocal functional's, from that one's geometry and force constants wherever it has settled the cell.", "The remaining notes are on the crystal's structure and ground state.", "In our tests on oxides, the gap in r²SCAN with a U missed measured ones by 0.5 eV on average, and was about as often too wide as too narrow.", "r²SCAN+U can choose the wrong magnetic order, or give one to a crystal that really has none."], "caution": "Some of these results are doubtful; see the notes after them.", "structure": {"cell": {"a": 5.692, "b": 13.131, "c": 12.782}, "sites": [["Ba", "8f", 0, 0.0385, 0.3587], ["Ba", "8f", 0, 0.2442, 0.111], ["Mn", "4a", 0, 0, 0], ["Mn", "8f", 0, 0.1239, 0.8472], ["O", "8e", 0.25, 0.383, 0.25], ["O", "8f", 0, 0.0331, 0.1447], ["O", "8f", 0, 0.2384, 0.3535], ["O", "16g", 0.2193, 0.1027, 0.9619]], "relaxed_in": "r²SCAN+U (U = 1.7 eV on Mn)", "starting_structure": "a calculated one from the Materials Project"}, "values": {"barrier_eV": 0.49, "path_crosses_the_crystal": "along a", "hops_calculated_in_DFT": [{"between": "O3 and O1", "length_Å": 2.72, "saddle_above_the_lowest_form_eV": 0.49}], "energy_above_the_lowest_form_eV": {"O3": 0.0, "O1": 0.18}, "neighbours_of_the_moving_ion": {"at_the_limiting_saddle": "1 Mn at 1.72 Å", "nearest_other_atom_there": "O at 2.63 Å", "nearest_Mn_there_had_they_not_moved": "1.59 Å", "nearest_Mn_when_it_is_on_its_lattice_site": "2 at 1.89 Å"}, "size_correction_in_the_barrier_eV": -0.02, "by_the_learned_potential_alone": {"barrier_eV": 0.67, "energies_along_the_limiting_hop_without_size_correction_eV": [0.0, 0.12, 0.49, 0.69, 0.52, 0.29, 0.19], "limiting_hop_bows_by_Å": 0.4}}, "ground_state": {"method": "r²SCAN+U", "program": "dft", "energy_above_hull_meV_per_atom": 0, "magnetic_order": "antiferromagnetic"}, "notes_on_the_results": {"notes": ["The supercell has 102 atoms and repeats every 10.8 Å, with the crystal's lattice held. The vacancy is made by removing O²⁻, against a uniform background charge, so no polaron goes with it. The lattice is r²SCAN+U's, and HSE06's own could give another barrier. The potential has no notion of charge, so its own energies may be those of another charge.", "As the potential relaxes it, without DFT, the vacancy is lowest at O3. It is 0.24 eV higher at O1, 0.64 eV higher at O4 and 0.75 eV higher at O2.", "For comparison, r²SCAN+U by the DFT code puts the limiting saddle 0.59 eV above the same form of the vacancy, with the same correction for the cell's size, where HSE06 has 0.49.", "The supercell's net moment is 0.0 μB with the vacancy at rest, and 0.0 at the saddle. Each was started from one pattern of spins, and other states of the spins or orbitals, which weren't searched, could shift the barrier.", "On the vacancy as r²SCAN+U had relaxed it, HSE06 found forces of 0.26 eV/Å (rms), and took 1 step, which moved atoms by up to 0.04 Å. On the saddle as r²SCAN+U had relaxed it, HSE06 found forces of 0.26 eV/Å (rms), and took 1 step, which moved atoms by up to 0.05 Å.", "Of 24 candidate hops, the potential has a finished band for 11. With no correction for the cell's size, it has the limiting hop's top at 0.69 eV. The lowest hops that this calculation left to the potential are one from O4 to O4, of 2.50 Å along a, with its top at 1.15 eV; one from O3 to O4, of 2.80 Å, at 1.49 eV; one from O1 to O1, of 2.85 Å along a, at 1.52 eV. Those with no finished band include one from O4 to O2, of 2.57 Å, whose roughly relaxed middle lies at 1.89 eV.", "HSE06's barrier was sought only for the easiest path. In the semilocal functional, the easiest path takes 0.59 eV, and joining hops into one network in all three directions takes 2.60 eV, by a calculation that rests partly on structures which only the potential relaxed.", "To the potential this lattice is squeezed, with a mean pressure of 4.7 GPa, which can shift its own values. PET-OMat learned the oxides and fluorides of Mn with a Hubbard U. PET-OMat takes no spins as input, and learned mostly from parallel ones.", "In the supercell the potential has 0.69 eV for the saddle that limits its own easiest path, and on the same structures, with no atom moved, a second potential, MACE-MPA-0, has 0.45 eV.", "The remaining notes are on the crystal's structure and ground state.", "In rougher runs, whose k-points may differ, another magnetic order lies only 2.0 meV per Mn above the one that is given, and has a gap in r²SCAN+U that is about 0.3 eV narrower."]}, "run_times": {"this_property": ["PBEsol+U single point (34 atoms, 12 k-points, spin-polarised): 26 s on 4 vCPUs (AMD EPYC).", "HSE06 single point, 10 runs (spin-polarised): from 24 s (34 atoms, 4 k-points) to 3.6 min (101 atoms, 1 k-point, charged cell) on 16 vCPUs (AMD EPYC), summing to 27 min.", "r²SCAN+U single point (34 atoms, 4 k-points, spin-polarised): 18 s on 4 vCPUs (AMD EPYC).", "r²SCAN+U single point, 19 runs (101 atoms, 1 k-point, spin-polarised, charged cell): 21 to 35 s each on 16 vCPUs (AMD EPYC), summing to 9.0 min.", "The learned potential PET-OMat, relaxations and nudged elastic bands for a vacancy's hops, then single points of the smaller cell in MACE-MPA-0 (101 atoms, at least 11 paths, minima and saddles relaxed again with 305 atoms): 12 min on 16 vCPUs (AMD EPYC).", "The learned potential PET-OMat, finite-difference Hessian to precondition DFT's steps, 3 runs (101 atoms): 1.7 to 1.8 min each on 4 vCPUs (AMD EPYC), summing to 5.2 min.", "Together these used 13 vCPU-hours."]}}